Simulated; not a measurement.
{"formula": "RaFe2Se4", "space_group": "I4/m", "property": "magnetic ordering temperature, exchange couplings and magnons", "method": {"name": "r²SCAN linear response, with a classical Monte Carlo", "program": "The DFT code and UppASD 6.0.2", "known_error": "On insulators it came within a fifth of the measured ordering temperature for 10 of 16 in our first test, but within a quarter for only 3 of 11 in a second, where it gave 0.5 to 5 times the measured one."}, "notes": ["The spins are turned slightly, with all the electrons free to relax, and the energy is mapped on E = −Σ J e·e over pairs of unit vectors, so a positive J favours parallel spins.", "The magnons are from linear spin-wave theory without anisotropy.", "The response is on a k-mesh of 216 points, with 82 empty bands and a smearing of 0.05 eV.", "The Curie–Weiss temperature is much rougher than an ordering temperature, and can have the wrong sign where couplings compete.", "A coupling's neighbours are the number of such pairs that an atom of its first site has, on average.", "With the same couplings, quantum spins S would have mean-field and Curie–Weiss temperatures (S + 1)/S times as large as these classical ones.", "For Cr, Mn, Fe and Ni, r²SCAN's couplings are about 1.1 to 1.7 times too strong (judging by Alaei et al., arXiv:2504.15764). Classical spins order too low, which partly hides that in the temperature.", "The values leave out spin–orbit coupling.", "The remaining notes are on the crystal's structure and ground state.", "Nearly all the compounds of Ra from which the hull is built are copies of like elements' compounds, so a missing competing phase is likelier than usual.", "Without a U, the gap in r²SCAN+rVV10 of a compound with moments on an open d shell can be several times too narrow.", "r²SCAN+rVV10 can choose the wrong magnetic order, or give one to a crystal that really has none."], "caution": "Some of these results are doubtful; see the notes after them.", "values": {"neel_temperature_K": null, "mean_field_temperature_K": 1920, "curie_weiss_temperature_K": -2190, "model_keeps_the_order": true, "magnon_bandwidth_meV": 233, "fastest_magnon_speed_km_per_s": 100, "slowest_magnon_speed_km_per_s": 27, "mean_spins_with_what_they_induce_μB": {"Fe": 3.94}, "chief_couplings": [{"pair": "Fe–Fe", "distance_Å": 2.76, "neighbours": 2, "spins": "opposed", "J_meV": -258.4}, {"pair": "Fe–Fe", "distance_Å": 5.51, "neighbours": 2, "spins": "parallel", "J_meV": -18.5}, {"pair": "Fe–Fe", "distance_Å": 7.95, "neighbours": 4, "spins": "opposed", "J_meV": -2.1}, {"pair": "Fe–Fe", "distance_Å": 7.95, "neighbours": 4, "spins": "opposed", "J_meV": 0.2}]}, "structure": {"cell": {"a": 8.109, "c": 5.511}, "sites": [["Ra", "2a", 0, 0, 0], ["Fe", "4d", 0, 0.5, 0.25], ["Se", "8h", 0.2029, 0.383, 0]], "relaxed_in": "r²SCAN+rVV10", "starting_structure": "a calculated one, made by putting other elements into a structure from the Materials Project or the Crystallography Open Database, with its cell estimated from like compounds, by learned potentials and a fit to DFT's volumes"}, "ground_state": {"method": "r²SCAN+rVV10", "program": "dft", "energy_above_hull_meV_per_atom": 0, "magnetic_order": "antiferromagnetic"}, "notes_on_the_results": {"notes": ["In this calculation it is an insulator.", "All of one atom's couplings add up to: Fe +495 meV. In such a sum each counts as positive where it favours this order. The model fades them out between 7 and 14 Å, and each sum is of the faded ones, though the chief couplings are given whole. In the model, parallel spins lie 530 meV per spin above this order, with the structure held.", "In the model this order is stable against every small turn, so no spiral, canting or other order lies lower.", "In a classical Monte Carlo (UppASD) it orders at 375 K, against 1920 K in mean field. Its couplings of over a twentieth of the strongest join the spins only into chains. The Monte Carlo's figure then rests on what little holds the order together, and on the shape of the sample that was simulated, so it isn't given as a value. Whether and where the real crystal orders would also depend on quantum fluctuations and on the anisotropy, which is left out."]}, "run_times": {"this_property": ["r²SCAN single point (7 atoms, 96 k-points, spin-polarised, light settings): 26 s on 4 vCPUs (Intel Xeon).", "r²SCAN single point with exchange couplings (7 atoms, 6×6×6 k-mesh, spin-polarised): 5.4 min on 16 vCPUs (Intel Xeon).", "UppASD, classical Heisenberg Monte Carlo temperature scan with the model's ground state and spin waves (2 spins and 142 couplings per cell, supercells of some thousands of spins): 12 s on 16 vCPUs (Intel Xeon).", "Together these used 92 vCPU-minutes."]}}